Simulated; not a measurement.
{"formula": "La2SbS5", "space_group": "Pbam", "property": "Bader charges", "method": {"name": "r²SCAN, with Bader's analysis of the density", "program": "our DFT code", "known_error": "In our tests on over 100 crystals, our DFT code's and VASP's mean charges of an element differed by 0.01 e in the median, and by about 0.3 e at most, in perchlorates, where our DFT code's match a calculation with all the electrons."}, "notes": ["Sites are numbered by element in the order of the structure's list, and are given only where an element's atoms differ by 0.05 e or more.", "A Bader charge is not an oxidation state: in a salt it's usually smaller, and in an alloy it also counts how the atoms share the space.", "Our own script averages the atoms' charges, and gives any maximum of the density on a bond between two like atoms of a non-metal or metalloid to those atoms.", "Electrons between the atoms, as in an electride, count as an atom's unless the density has a maximum there.", "The values leave out spin–orbit coupling."], "structure": {"cell": {"a": 7.82, "b": 11.429, "c": 4.12}, "sites": [["La", "4g", 0.0687, 0.3311, 0], ["Sb", "2b", 0, 0, 0.5], ["S", "2d", 0, 0.5, 0.5], ["S", "4g", 0.1883, 0.0692, 0], ["S", "4h", 0.1502, 0.7947, 0.5]], "relaxed_in": "r²SCAN", "starting_structure": "a calculated one from the Alexandria database"}, "values": {"mean_charges_e": {"La": 1.93, "Sb": 1.46, "S": -1.06}, "charges_of_unlike_sites_e": {"S1": -1.14, "S2": -0.94, "S3": -1.15}, "mean_basin_volumes_Å3": {"La": 20.2, "Sb": 17.7, "S": 25.2}}, "ground_state": {"method": "r²SCAN", "program": "our DFT code", "energy_above_hull_meV_per_atom": 10, "magnetic_order": "none"}, "run_times": {"this_property": ["Our DFT code, r²SCAN single point with Bader charges (16 atoms, 270 k-points): 16 s on 16 vCPUs (AMD EPYC)."]}}